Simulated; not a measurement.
{"formula": "FeGe(OH)6", "space_group": "P-1", "property": "relaxed structure and ground state", "method": {"name": "rVV10", "program": "VASP 6.6.1", "in_general": "The crystal is relaxed with density functional theory in VASP, a plane-wave PAW code, using rVV10, a nonlocal van der Waals functional, with spin. DFT starts from a learned potential's guess (PET-MAD or PET-OMat) where that lies near the starting structure, and from the starting structure too where the guess goes far. A few collinear magnetic orders are tried wherever a moment survives, and the relaxation keeps the starting symmetry unless such an order lowers it. All this is at 0 K, for perfectly ordered crystals, without zero-point energy, spin–orbit coupling or a Hubbard U. VASP gives the energies, forces and stresses, and our own optimiser moves the atoms and the cell, with the stress corrected for the finite cutoff.", "caveats": ["This functional's exchange is a GGA's, which makes a magnetic insulator's gap far too narrow, or closes it. In our test rev-vdW-DF2 gave NiCl₂ 1.0 eV, where HSE06 gave 4.2.", "The real crystal is in P4₂/n, with its H disordered. This is an ordered model of it."]}, "notes": ["This functional's exchange is a GGA's, which makes a magnetic insulator's gap far too narrow, or closes it. In our test rev-vdW-DF2 gave NiCl₂ 1.0 eV, where HSE06 gave 4.2."], "values": {"volume_Å3_per_atom": 7.8, "density_g_per_cm3": 3.51, "formation_energy_eV_per_atom": -1.204, "band_gap_eV": 0.41, "least_direct_gap_eV": 0.44, "magnetic_order": "ferrimagnetic", "net_spin_moment_μB_per_formula_unit": 2.0, "largest_atomic_spin_moment_μB": 3.39}, "structure": {"cell": {"a": 7.523, "b": 7.61, "c": 7.627, "alpha": 90.16, "beta": 90.29, "gamma": 90.2}, "sites": [["Fe", "1a", 0, 0, 0], ["Fe", "1e", 0.5, 0.5, 0], ["Fe", "1f", 0.5, 0, 0.5], ["Fe", "1g", 0, 0.5, 0.5], ["Ge", "1b", 0, 0, 0.5], ["Ge", "1c", 0, 0.5, 0], ["Ge", "1d", 0.5, 0, 0], ["Ge", "1h", 0.5, 0.5, 0.5], ["O", "2i", 0.0597, 0.426, 0.7651], ["O", "2i", 0.0744, 0.0752, 0.7329], ["O", "2i", 0.0846, 0.7372, 0.938], ["O", "2i", 0.0878, 0.7643, 0.5533], ["O", "2i", 0.235, 0.0668, 0.4179], ["O", "2i", 0.2382, 0.4345, 0.077], ["O", "2i", 0.2624, 0.082, 0.0617], ["O", "2i", 0.2645, 0.4211, 0.4282], ["O", "2i", 0.4117, 0.5552, 0.7351], ["O", "2i", 0.4166, 0.9414, 0.7628], ["O", "2i", 0.4283, 0.7666, 0.0737], ["O", "2i", 0.4363, 0.7355, 0.4289], ["H", "2i", 0.067, 0.2942, 0.7583], ["H", "2i", 0.0957, 0.7398, 0.8085], ["H", "2i", 0.2003, 0.0356, 0.7418], ["H", "2i", 0.2119, 0.7607, 0.509], ["H", "2i", 0.2395, 0.0599, 0.2872], ["H", "2i", 0.2411, 0.4385, 0.2086], ["H", "2i", 0.2596, 0.214, 0.0582], ["H", "2i", 0.2609, 0.2902, 0.436], ["H", "2i", 0.2881, 0.5097, 0.7369], ["H", "2i", 0.3006, 0.7575, 0.0375], ["H", "2i", 0.4035, 0.8117, 0.7597], ["H", "2i", 0.4327, 0.7387, 0.2984]], "relaxed_in": "rVV10", "starting_structure": "one from the Crystallography Open Database (Ross et al., American Mineralogist, 1988), to which we added H by geometry", "before_relaxation": {"space_group": "P1", "cell": {"a": 7.488, "b": 7.594, "c": 7.594, "alpha": 90, "beta": 90, "gamma": 90}, "sites": [["Fe", "1a", 0, 0, 0], ["Fe", "1a", 0, 0.5, 0.5], ["Fe", "1a", 0.5, 0, 0.5], ["Fe", "1a", 0.5, 0.5, 0], ["Ge", "1a", 0, 0, 0.5], ["Ge", "1a", 0, 0.5, 0], ["Ge", "1a", 0.5, 0, 0], ["Ge", "1a", 0.5, 0.5, 0.5], ["O", "1a", 0.065, 0.073, 0.268], ["O", "1a", 0.065, 0.427, 0.232], ["O", "1a", 0.083, 0.733, 0.057], ["O", "1a", 0.083, 0.767, 0.443], ["O", "1a", 0.233, 0.063, 0.579], ["O", "1a", 0.233, 0.437, 0.921], ["O", "1a", 0.267, 0.079, 0.937], ["O", "1a", 0.267, 0.421, 0.563], ["O", "1a", 0.417, 0.557, 0.267], ["O", "1a", 0.417, 0.943, 0.233], ["O", "1a", 0.435, 0.732, 0.573], ["O", "1a", 0.435, 0.768, 0.927], ["O", "1a", 0.565, 0.232, 0.073], ["O", "1a", 0.565, 0.268, 0.427], ["O", "1a", 0.583, 0.057, 0.767], ["O", "1a", 0.583, 0.443, 0.733], ["O", "1a", 0.733, 0.579, 0.437], ["O", "1a", 0.733, 0.921, 0.063], ["O", "1a", 0.767, 0.563, 0.079], ["O", "1a", 0.767, 0.937, 0.421], ["O", "1a", 0.917, 0.233, 0.557], ["O", "1a", 0.917, 0.267, 0.943], ["O", "1a", 0.935, 0.573, 0.768], ["O", "1a", 0.935, 0.927, 0.732], ["H", "1a", 0.0227, 0.1965, 0.2717], ["H", "1a", 0.098, 0.7688, 0.3135], ["H", "1a", 0.1963, 0.4359, 0.2196], ["H", "1a", 0.2124, 0.7271, 0.0308], ["H", "1a", 0.216, 0.0491, 0.7075], ["H", "1a", 0.2178, 0.462, 0.7939], ["H", "1a", 0.2824, 0.2997, 0.5176], ["H", "1a", 0.2879, 0.2068, 0.9522], ["H", "1a", 0.2896, 0.9767, 0.2244], ["H", "1a", 0.303, 0.7289, 0.5668], ["H", "1a", 0.4159, 0.6869, 0.2785], ["H", "1a", 0.4747, 0.7769, 0.803], ["H", "1a", 0.5237, 0.2194, 0.1962], ["H", "1a", 0.5886, 0.3134, 0.7201], ["H", "1a", 0.6963, 0.2832, 0.4233], ["H", "1a", 0.7091, 0.021, 0.7825], ["H", "1a", 0.7216, 0.7069, 0.4594], ["H", "1a", 0.726, 0.7974, 0.0222], ["H", "1a", 0.7762, 0.9521, 0.2918], ["H", "1a", 0.7836, 0.5463, 0.2072], ["H", "1a", 0.7914, 0.2798, 0.9815], ["H", "1a", 0.8034, 0.5682, 0.7798], ["H", "1a", 0.9015, 0.2142, 0.6851], ["H", "1a", 0.9726, 0.8023, 0.7243]]}}, "notes_on_the_results": {"notes": ["Relaxed FeGe(OH)₆: space group P-1, 56 atoms in the primitive cell, 7.80 Å³ per atom, 3.51 g/cm³", "The crystal began in space group P1 with 56 atoms in the primitive cell, and ended within 0.03 Å of this higher symmetry.", "Neighbours: Fe1, Fe2, Fe3 and Fe4 have 6 O at 2.12 to 2.19 Å [FeO₆ octahedron, angles 84 to 96°]. Ge1, Ge2, Ge3 and Ge4 have 6 O at 1.93 to 1.97 Å [GeO₆ octahedron]. O1, O2, O3, O4, O5, O6, O7, O8, O9, O10, O11 and O12 have 1 H at 0.99 to 1.01 Å, 1 Ge at 1.93 to 1.97 Å and 1 Fe at 2.12 to 2.19 Å (Ge–O–Fe 133 to 138°). H1, H5, H6, H7, H8 and H12 have 1 O at 1.00 to 1.01 Å, and face 1 O at 1.68 to 1.74 Å (O–H···O 171 to 176°). H2, H3, H4, H9, H10 and H11 have 1 O at 0.99 to 1.00 Å, and face 1 O at 1.79 to 1.96 Å (O–H···O 171 to 175°). The shortest Fe–Ge distance is 3.76 Å.", "DFT ends in this structure both from the starting structure and from a learned potential's guess.", "Formation energy: −1.204 eV per atom, from ferromagnetic bcc Fe (space group Im-3m), Ge (space group Fd-3m), O₂ molecules and H₂ molecules.", "Magnetism: undecided, since a doubled cell would be over our limit of 80 atoms, and so no order that alternates from cell to cell was tried. The results here are for the lowest order that was found without doubling the cell, which is ferrimagnetic, with a net moment of 2.00 μB per formula unit (μ₀M = 0.213 T). There too, the lowest states are too close to rank with confidence. Spins are opposed in all of the Fe1–Fe2 pairs at 5.34 Å and in none of the Fe3–Fe4 pairs at 5.34 Å. The moments within atomic spheres, whose radii are about 0.4 of each atom's shortest bond and so grow with it, are Fe4 3.39, Fe1 −3.35, Fe2 3.37, Fe3 3.38 μB.", "This is the lowest state found from eight collinear starts. On the structure relaxed from parallel spins, rougher runs with fewer k-points give the states these energies in meV per Fe, by the share of pairs that are opposed: this order (none of Fe3–Fe4 at 5.34 Å, all of Fe1–Fe2 at 5.34 Å and none of Fe2–Fe4 at 5.34 Å), −0.1; parallel, 0; none of Fe3–Fe4 at 5.34 Å, all of Fe1–Fe2 at 5.34 Å and all of Fe2–Fe4 at 5.34 Å, 0.0; all of Fe3–Fe4 at 5.34 Å, all of Fe1–Fe2 at 5.34 Å and none of Fe2–Fe4 at 5.34 Å, +0.2. With each relaxed and with the full k-points, this state lies 21 meV per Fe below parallel spins. In the rougher runs, an opposed order at −0.1 meV per Fe has a gap in rVV10 that is 0.11 eV wider than parallel spins'. The list leaves out further states, from +0.7 up.", "Band gap (rVV10): 0.41 eV, indirect, from the zone-boundary point k = (−0.5, 0.5, 0.5) to the zone-boundary point k = (0.5, 0, 0). Both edges belong to the minority spin. The least direct gap within one spin is 0.44 eV, at the zone-boundary point k = (0.5, 0, 0). Here k is in the reciprocal axes of the conventional cell."]}, "run_times": {"this_calculation": ["The learned potential PET-OMat, first guess at the structure, which DFT may not use (56 atoms): 25 s on 4 vCPUs (AMD EPYC).", "VASP, rVV10 single point, 12 runs (56 atoms): from 4.1 min (3×3×3 k-mesh, light settings) to 4.1 h (4×4×4 k-mesh, spin-polarised) on 32 vCPUs (AMD EPYC), summing to 12 h.", "The learned potential PET-OMat, finite-difference Hessian to precondition DFT's relaxation, 6 runs (56 atoms): 20 to 66 s each on 4 vCPUs, summing to 4.5 min.", "VASP, rVV10 relaxation, 6 runs (56 atoms): from 66 min (3×3×3 k-mesh, 10 steps) to 6.4 h (16 k-points, spin-polarised, 25 steps) on 32 vCPUs (AMD EPYC), summing to 20 h.", "VASP, rVV10 single point with band energies (56 atoms, 48 k-points, bands at 243 k-points, spin-polarised): 5.7 h on 32 vCPUs (AMD EPYC).", "Together these used 1206 vCPU-hours."]}}